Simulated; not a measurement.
{"formula": "La3SbS6", "space_group": "Cmc2_1", "property": "point defect", "of": {"defect": "Sb on S's site", "site": ["S", "8b", 0.162, 0.2412, 0.7846]}, "method": {"name": "HSE06 supercell at one k-point, with the atoms held where r²SCAN+rVV10 left them after a search in PBEsol, and corrected for its size", "program": "VASP 6.6.1, with our DFT code for the band gap and the permittivities, and pydefect 0.10.1 for the correction"}, "notes": ["Only the nearest neighbours are listed, so longer bonds may be left out.", "The remaining notes are on the crystal's structure and ground state.", "The gap in r²SCAN+rVV10 is typically 20 to 30% too narrow, by our tests."], "caution": "Some of these results are doubtful; see the notes after them.", "values": {"host_band_gap_eV": 1.99, "stable_charges": [3, 1, -1], "further_charges_may_be_stable": true, "transition_levels": [{"charges": "+3/+1", "above_valence_band_eV": 0.46, "below_conduction_band_eV": 1.53}, {"charges": "+1/-1", "above_valence_band_eV": 1.16, "below_conduction_band_eV": 0.82}]}, "structure": {"cell": {"a": 11.065, "b": 13.846, "c": 7.078}, "sites": [["La", "4a", 0, 0.0998, 0], ["La", "8b", 0.186, 0.3979, 0.0814], ["Sb", "4a", 0, 0.326, 0.6091], ["S", "4a", 0, 0.2699, 0.2306], ["S", "4a", 0, 0.4849, 0.8358], ["S", "8b", 0.162, 0.2412, 0.7846], ["S", "8b", 0.1638, 0.024, 0.2892]], "relaxed_in": "r²SCAN+rVV10", "starting_structure": "a calculated one from the Alexandria database"}, "ground_state": {"method": "r²SCAN+rVV10", "program": "our DFT code", "energy_above_hull_meV_per_atom": 49, "magnetic_order": "none"}, "notes_on_the_results": {"notes": ["Charges from +3 to −1 were calculated, in a supercell of 60 atoms whose images lie 11.3 Å apart. There, at one mean-value k-point, away from Γ, VASP relaxed 18 defect structures with PBEsol, and then, with r²SCAN+rVV10, the best at each charge that the defect held. A relaxation stops, often at its first step in the second functional, once it is predicted to gain under 4 meV more in the first or 8 meV in the second, and that gain is counted. One that runs out of steps may have up to 50 meV left. The size correction (after Kumagai and Oba) uses a static permittivity of 14 to 35 by axis. Of two sites it is on the one that is lowest at a charge of −1, by 0.02 eV in PBEsol. Its other charges were started only there, and on another site its levels may differ. Of the four sites that S has, only three were calculated.", "VASP then ran HSE06 on five of the defect's structures and on the perfect cell, with the atoms held. Those are the states that were stable in r²SCAN or might become so, and the hybrid hasn't tested any other charge. The valence-band top is the perfect cell's highest level, moved by r²SCAN's step from its k-point to the true top, and the gap of 2.0 eV is HSE06's by our DFT code. These values leave out spin–orbit coupling, which narrows the ground state's gap by 0.02 eV.", "As the Fermi level rises through the gap, the defect's charge goes from +3 to +1, then −1. (+3/+1) lies 0.46 eV above the valence-band top and 1.53 eV below the conduction-band bottom. It takes more than one electron at once (negative U), and there the charge +2 lies 0.18 eV higher. (+1/−1) lies 1.16 eV above the valence-band top and 0.82 eV below the conduction-band bottom. It takes more than one electron at once, but there the charge 0 lies 0.05 eV higher, so near that a negative U isn't shown.", "Counting from the valence-band top, the study from r²SCAN+rVV10's energies, in the same gap, has (+3/+1) at 0.30 eV; (+1/−1) at 1.04 eV.", "At a charge of −1, it has 1 Sb at 2.72 Å and 3 La at 3.14 to 3.56 Å, where S had 1 Sb at 2.48 Å and 3 La at 2.93 to 3.06 Å, and lies 0.5 Å off the site. At a charge of +1, it has 1 S at 2.50 Å and 1 Sb at 2.90 Å, where S had 1 Sb at 2.48 Å and 3 La at 2.93 to 3.06 Å (of which 3 La are now 3.32 to 4.41 Å away), and lies 1.2 Å off the site. At a charge of +3, it has 3 S at 2.57 to 2.92 Å and 1 La at 3.10 Å, where S had 1 Sb at 2.48 Å and 3 La at 2.93 to 3.06 Å (of which 2 La are now 3.38 to 3.59 Å away and 1 Sb is now 3.27 Å away), and lies 1.7 Å off the site, and one Sb atom has moved 0.8 Å towards the defect's site.", "It didn't settle on every site, so a lower one may have been missed. Much of the conduction-band bottom lies on La, whose 4f levels r²SCAN+rVV10 misplaces, so the defect's levels are less sure than usual.", "In the study in r²SCAN, the last hole at a charge of +3 is bound hardly more deeply, if at all, than one that traps itself in the perfect crystal, which gains 0.36 eV with its self-interaction avoided. So it may belong or pass to the host, and that charge may not be stable."], "on_the_method": {"known_error": "This sort of defect wasn't checked systematically, but donors' levels deeper than 0.1 eV were 0.3 eV from measured ones on average, and anion vacancies' 0.5 eV."}}, "run_times": {"this_property": ["Our DFT code, r²SCAN single point (20 atoms, 16 k-points): 22 s on 4 vCPUs (AMD EPYC).", "Our DFT code, r²SCAN single point (20 atoms, 90 k-points): 33 s on 16 vCPUs (Intel Xeon).", "Our DFT code, r²SCAN single point with band energies, 2 runs (20 atoms, 16 k-points): 20 s (bands at 40 k-points) and 33 s (bands at 48 k-points) on 16 vCPUs (AMD EPYC).", "Our DFT code, HSE06 single point with band energies (20 atoms, 16 k-points, bands at 4 k-points): 3.6 min on 16 vCPUs (AMD EPYC).", "Our DFT code, r²SCAN single point with band energies (20 atoms, 36 k-points, bands at 4 k-points): 49 s on 4 vCPUs (Intel Xeon).", "Our DFT code, r²SCAN DFPT Γ-point phonons, permittivity and Born charges with their ground state (20 atoms, 32 k-points, further k-points of its own for the field's response): 68 s on 16 vCPUs (AMD EPYC).", "pydefect, finite-size charge corrections, 23 runs: 2 to 3 s each on 4 vCPUs (AMD EPYC), summing to 54 s.", "Its runs, timed or not, include those on the perfect crystal, and the semilocal search for the defect's structures."]}}